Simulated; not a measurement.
{"material": "amorphous Ge₁₇Sb₁₁Te₇₂", "nominal_atomic_percent": {"Ge": 17.0, "Sb": 11.0, "Te": 72.0}, "how_its_cells_were_made": "A learned potential (a NEP) cooled 6 melts of about 100 atoms (starting temperature 1200 K) at 0.7 to 2.1 K/ps, under 0.3 GPa, and another, PET-MAD, annealed them. VASP, in r²SCAN+rVV10 without spin, then relaxed each glass's atoms and volume at 0 K. The melts were cooled under a load, which was chosen to bring six trial glasses near their measured densities. So fast a quench leaves more disorder than a real glass has, and the composition may really crystallise or unmix.", "cells": 4, "density": {"method": "The volume that VASP's r²SCAN+rVV10 gave after the learned potential's quench.", "known_error": "It was about 4% under the measured density in 32 chalcogenide glasses and films.", "g_per_cm3": 5.55}, "thermal_conductivity": {"method": "Calculated by the harmonic theory of Allen and Feldman, in r²SCAN+rVV10 without spin, by our plane-wave PAW DFT code. That relaxed each cell's atoms again at its volume, to 0.003 eV/Å, and found its force constants by perturbation theory, at 300 eV and Γ. They were interpolated to 4×4×4 wavevectors, with the long-ranged forces of the Born charges. Those forces are left out in cells 3 and 4, and the levels there are smeared by 0.05 eV. A mode's diffusivity sums its couplings to the others by the heat flux, and we gave that sum's delta function a Gaussian's standard deviation of 0.26 to 0.28 meV, which is four spacings of the lower half of the modes. The modes have Bose–Einstein statistics, and the structure is frozen at every temperature. Anharmonicity, the long free paths of sound waves, any electrons' heat and a film's interfaces are left out.", "known_error": "It usually reads low, and it failed its check on changes. For about 35 chalcogenide glasses and films at room temperature, it gave a median of about 0.75 of the measured value, and 0.6 to 1.15 for eight in ten. Most bulk selenides read about 0.7, as did Ge₂Sb₂Te₅, the best-measured film, while one laboratory's films and two Te-rich glasses mostly read high. It followed the changes among bulk Ge–Ga–Se glasses, but among like tellurides it did worse than assuming none. Other temperatures are unchecked, and many such glasses soften or crystallise below 600 K.", "numerical_tests": "In tests on about ten chalcogenide cells, another k-point moved the value at 300 K by up to 4%, and the recommended 500 eV by about 1% at most. Leaving out the Born charges' forces lowered it by 2 to 6%. VASP's force constants, with our own sum, gave 7% more in one cell. Twice the atoms moved GeSe₂'s by −1 ± 3%.", "at_300_k_w_per_m_k": 0.132, "its_standard_error_over_the_cells": 0.004, "by_cell_at_300_k_w_per_m_k": {"1": 0.133, "2": 0.123, "3": 0.14, "4": 0.134}, "thermal_diffusivity_at_300_k_mm2_per_s": 0.115, "by_temperature_w_per_m_k": {"100 K": 0.126, "150 K": 0.13, "200 K": 0.131, "250 K": 0.132, "300 K": 0.132, "400 K": 0.133, "500 K": 0.133, "600 K": 0.133}, "notes_on_the_results": {"cautions": ["Cell 4: Its response to a field was very uneven, or off by over 10% by the program's estimate, so it was run again without the field."]}}, "minimum_thermal_conductivity": {"method": "Cahill and Pohl's formula, for comparison, with the speeds of sound from Voigt's averages of VASP's r²SCAN+rVV10 elastic constants. For those a learned potential proposed how the ions follow a strain.", "known_error": "It reads high. For about 35 chalcogenides, the value at 300 K was a median 1.3 times the measured one, and 1.1 to 2.1 for eight in ten. Such cells' Young's moduli average about 14% under the measured ones, so the speeds are probably a little low.", "longitudinal_and_transverse_speeds_km_per_s": [2.18, 1.17], "at_300_k_w_per_m_k": 0.23, "at_high_temperature_w_per_m_k": 0.23}, "thermodynamics": {"method": "Our harmonic sums over the same r²SCAN+rVV10 modes of our DFT code, at constant volume.", "known_error": "They weren't checked against measurements. They leave out anharmonicity, expansion, the glass transition and the configurational entropy.", "heat_capacity_j_per_g_k": {"100 K": 0.174, "150 K": 0.193, "200 K": 0.201, "250 K": 0.205, "300 K": 0.207, "400 K": 0.209, "500 K": 0.21, "600 K": 0.211}, "vibrational_entropy_at_300_k_j_per_k_and_mole_of_atoms": 49.2, "zero_point_energy_mev_per_atom": 18.5}, "vibrations": {"method": "Our sums over the same harmonic r²SCAN+rVV10 modes and Allen–Feldman diffusivities of our DFT code, with the cells pooled. A participation ratio is 1 where all atoms share a mode's energy equally.", "known_error": "They weren't checked against measurements. In four cells of various glasses, VASP's wavenumbers agreed within about 5 cm⁻¹ (root mean square). So small a cell describes the lowest band poorly, and overstates a localised mode's participation ratio.", "columns": ["per cent of the modes", "their mean diffusivity in mm²/s", "per cent of the conductivity at 300 K", "their mean participation ratio at Γ", "per cent of the infrared intensity at Γ, by the Born charges of cells 1 and 2"], "by_wavenumber_per_cm": {"0 to 20": [3.8, 0.465, 15.9, 0.45, 1.1], "20 to 40": [12.6, 0.258, 29.0, 0.49, 5.2], "40 to 60": [16.4, 0.17, 24.7, 0.48, 8.0], "60 to 80": [16.4, 0.118, 17.0, 0.44, 12.0], "80 to 100": [9.3, 0.068, 5.6, 0.29, 12.1], "100 to 120": [6.3, 0.034, 1.9, 0.15, 14.9], "120 to 140": [8.0, 0.037, 2.5, 0.18, 11.6], "140 to 160": [8.5, 0.03, 2.2, 0.14, 14.5], "160 to 180": [6.8, 0.014, 0.8, 0.09, 5.3], "180 to 200": [2.8, 0.007, 0.2, 0.05, 4.7], "200 to 220": [4.8, 0.006, 0.3, 0.05, 5.8], "220 to 240": [3.6, 0.003, 0.1, 0.04, 4.1], "240 to 260": [0.5, 0.0, 0.0, 0.03, 0.6], "260 to 280": [0.1, 0.0, 0.0, 0.02, 0.0]}}, "notes_on_the_results": {"remarks": ["2 of the 6 melts showed Bragg peaks at first, and ended amorphous only when cooled again, faster.", "2 of the 6 melts ended with crystallites or stacked layers, and are left out."]}, "run_times": ["r²SCAN+rVV10 relaxation, perturbation theory with a field and Allen–Feldman sums in our DFT code, 3 runs (97 to 102 atoms): 2,596 to 3,710 s each on 16 vCPUs (AMD EPYC).", "r²SCAN+rVV10 relaxation, perturbation theory and Allen–Feldman sums in our DFT code, 2 runs (98 to 102 atoms): 3,170 to 3,265 s each on 16 vCPUs (AMD EPYC)."]}